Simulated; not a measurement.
{"material": "amorphous Nb₆₅La₁₈Bi₁₂Si₅ oxide", "family": "optical oxide films and glasses", "design": {"base": "Nb", "second": "Si", "second_percent": 5, "third": "La", "third_percent": 18, "fourth": "Bi", "fourth_percent": 12}, "nominal_atomic_percent": {"Bi": 3.78, "La": 5.67, "Nb": 20.47, "O": 68.5, "Si": 1.57}, "method": "The learned potential PET-MAD-S 1.6 cooled 6 melts of about 100 atoms (starting temperature 3500 to 4100 K) at 78 to 90 K/ps, with its pressure corrected to DFT's, to 45% of their starting temperature, and then to 300 K in a few ps. r²SCAN+rVV10 then relaxed each glass's atoms and volume at 0 K. Springs kept the hot anions from pairing. So fast a quench leaves more disorder than a real glass has, and the composition may really crystallise or unmix. VASP then calculated the cells in r²SCAN+rVV10 at one k-point, without spin. A cell counts as relaxed if no force is over 0.15 eV/Å. A learned potential proposes how the ions follow a strain or a field, and directions in which it slides are pinned. That can leave one cell's modulus a fifth too high. The moduli are Voigt's averages, an upper bound. Neighbours are counted within 1.32 times the cation's usual distance to its three nearest anions, and their means are over the cations. The mean bond length averages each kind of bond's median. The formation energy is from the elements' crystals and molecules, whose runs had their own cutoff and k-meshes, with no correction. The electrons' responses are plain r²SCAN's. The spectrum is of independent electrons on a finer mesh, with the empty bands raised by HSE06's shift. Tauc's line is fitted where α is 30,000 to 200,000 per cm, and no gap is given where it ends well below the cells' lowest transitions. The index is at 633 nm, from ε∞ in a finite field, with that spectrum's dispersion.", "check_against_measurements": {"summary": "Against measurements on dense films and bulk glasses of oxides and oxynitrides, this method's mean error, and its root-mean-square error in a change, were: density 1% low and 5% (45 cases); Young's modulus 18% low and 21% (29 cases); index 1% high and 3% (34 cases); dielectric constant κ 3% low and 37% (76 cases); Tauc gap 13% low and 23% (31 cases, and 1 with no value). Over amorphous materials of all sorts, they were 1% high and 2% for 50 bond lengths, and 1% high and 13% for 53 coordination numbers. No formation energy or thermal conductivity was compared.", "properties": {"density": {"bar": "met", "least_change_taken_as_resolved": "12%"}, "Young's modulus": {"bar": "missed, with an error in a change of 21% (23% among films), against a bar of 11% and 64% for predicting no change", "least_change_taken_as_resolved": "26%"}, "refractive index": {"bar": "missed, with an error in a change of 4.1% among films, against a bar of 3.5% and 19% for predicting no change", "least_change_taken_as_resolved": "7%"}, "dielectric constant κ": {"bar": "missed, with an error in a change of 37% (45% among films), against a bar of 15% and 90% for predicting no change", "least_change_taken_as_resolved": "57%"}, "Tauc gap": {"bar": "missed, with an error in a change of 23%, against a bar of 9% and 39% for predicting no change", "least_change_taken_as_resolved": "26%"}, "mean bond length": {"bar": "missed, with an error in a change of 2.7% among films, against a bar of 2% and 22% for predicting no change", "least_change_taken_as_resolved": "4%"}, "mean coordination number": {"bar": "missed, with an error in a change of 13% (15% among films), against a bar of 10% and 69% for predicting no change", "least_change_taken_as_resolved": "17%"}}}, "density_g_per_cm3": {"mean": 5.296, "standard_error": 0.063, "cells": 6}, "youngs_modulus_gpa": {"mean": 68.206, "standard_error": 3.949, "cells": 6}, "refractive_index": {"mean": 2.143, "standard_error": 0.017, "cells": 4}, "static_dielectric_constant": {"mean": 22.474, "standard_error": 1.145, "cells": 4}, "tauc_gap_ev": {"mean": 4.143, "standard_error": 0.087, "cells": 4}, "mean_coordination": {"mean": 5.984, "standard_error": 0.065, "cells": 6}, "mean_bond_length_angstrom": {"mean": 2.131, "standard_error": 0.009, "cells": 6}, "formation_energy_ev_per_atom": {"mean": -2.901, "standard_error": 0.01, "cells": 6}, "reuss_lower_bound_on_youngs_modulus_gpa": 59.312, "neighbours": {"Bi": {"O": {"number": 6.0, "median_distance_angstrom": 2.337}}, "La": {"O": {"number": 7.765, "median_distance_angstrom": 2.522}}, "Nb": {"O": {"number": 5.634, "median_distance_angstrom": 1.968}}, "O": {"Bi": {"number": 0.336, "median_distance_angstrom": 2.337}, "La": {"number": 0.642, "median_distance_angstrom": 2.522}, "Nb": {"number": 1.686, "median_distance_angstrom": 1.968}, "Si": {"number": 0.088, "median_distance_angstrom": 1.631}}, "Si": {"O": {"number": 4.0, "median_distance_angstrom": 1.631}}}, "spectrum": {"note": "Near and below the gap it includes the defect states that so fast a quench leaves.", "photon_energy_ev": [3.1, 3.6, 4.1, 4.6, 5.1, 5.6, 6.1, 6.6, 7.1], "epsilon_2": [0.0, 0.0, 0.013, 0.5, 2.004, 4.002, 5.229, 5.672, 5.411]}, "notes_on_the_results": {"remarks": ["HSE06's highest filled and lowest empty levels at Γ, which may be a defect's, lie 3.80, 4.15, 4.19, 4.30 eV apart in the cells. It puts the six levels on each side of the gap 1.00 eV further apart, on average, than r²SCAN does.", "Tauc's line is fitted to the cells' mean r²SCAN spectrum of independent electrons, raised by that much, where α is 30,000 to 200,000 cm⁻¹. α first reaches 10,000 cm⁻¹ at 4.35 eV and 100,000 cm⁻¹ at 4.85 eV.", "The cells' own indices are 2.183, 2.107, 2.156, 2.125, and those cells' mean density is 5.241 g/cm³."]}, "run_times": ["melt and quench on the learned potential PET-MAD-S 1.6 (with VASP's single points, to correct its pressure), 6 runs (98 to 102 atoms): 5,973 to 7,941 s each on 4 vCPUs (AMD EPYC).", "r²SCAN+rVV10 relaxation in VASP, 6 runs (98 to 102 atoms): 466 to 3,952 s each on 16 vCPUs (AMD EPYC, Intel Xeon).", "r²SCAN response to a field in VASP, 4 runs (98 to 102 atoms): 1,937 to 4,848 s each on 16 vCPUs (AMD EPYC, Intel Xeon).", "r²SCAN response to a field in VASP (again, by damped steps, as the Born charges had missed their sum rule), 3 runs (98 to 102 atoms): 4,128 to 6,035 s each on 16 vCPUs (AMD EPYC).", "r²SCAN+rVV10 force constants in VASP, 4 runs (98 to 102 atoms): 423 to 1,045 s each on 16 vCPUs (AMD EPYC).", "r²SCAN+rVV10 elastic constants in VASP, 6 runs (98 to 102 atoms): 1,065 to 1,895 s each on 16 vCPUs (AMD EPYC, Intel Xeon).", "HSE06 levels in VASP, 4 runs (98 to 102 atoms): 321 to 432 s each on 16 vCPUs (AMD EPYC, Intel Xeon).", "r²SCAN optical spectrum in VASP, 4 runs (98 to 102 atoms): 701 to 1,316 s each on 16 vCPUs (AMD EPYC, Intel Xeon)."]}